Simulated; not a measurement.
{"formula": "Y3Mg2Zn", "space_group": "P4/mmm", "property": "plasma frequency and Fermi velocity", "method": {"name": "r²SCAN", "program": "The DFT code and BoltzTraP2 26.3.1", "known_error": "In our tests on 28 metals, its plasma frequencies missed the measured ones by 13% in the median and were mostly too high, most of all in the magnets Fe and FeSn, at 1.7 and 2.6 times the measured."}, "notes": ["BoltzTraP2 interpolated the bands from 140 irreducible k-points. The sums over the Fermi surface are at 300 K, without spin–orbit coupling. The plasma frequency is Drude's, unscreened. All electrons are taken to have one mean free path λ, which isn't calculated. Correlations that make electrons heavier are left out.", "These are the figures of the magnetic order that is given, and can change much with that order."], "caution": "The crystal's structure or ground state is in some doubt; see the notes after the results.", "values": {"plasma_frequency_eV": 3.0, "rms_fermi_velocity_1e5_m_per_s": 3.38, "resistivity_times_mean_free_path_1e-16_ohm_m2": 21.0, "lowest_plasma_frequency_eV": 2.88, "highest_plasma_frequency_eV": 3.24, "resistivity_times_mean_free_path_along_best_axis_1e-16_ohm_m2": 18.8, "resistivity_times_mean_free_path_along_worst_axis_1e-16_ohm_m2": 22.3, "spin_polarisation_of_current_percent": 17}, "structure": {"cell": {"a": 3.671, "c": 11.553}, "sites": [["Y", "1a", 0, 0, 0], ["Y", "2g", 0, 0, 0.3532], ["Mg", "2h", 0.5, 0.5, 0.1734], ["Zn", "1d", 0.5, 0.5, 0.5]], "relaxed_in": "r²SCAN", "starting_structure": "a calculated one from the Alexandria database"}, "ground_state": {"method": "r²SCAN", "program": "dft", "energy_above_hull_meV_per_atom": 6, "magnetic_order": "ferromagnetic", "kind_of_order_is_decided_in_this_method": false}, "notes_on_the_results": {"notes": ["The plasma frequency is 2.88 eV in the ab plane and 3.24 along c, with a root mean square of 3.00.", "The resistivity times λ is 22.3 × 10⁻¹⁶ Ω m² in the ab plane and 18.8 along c, with a harmonic mean of 21.0.", "The mean plasma frequency is 2.29 eV for the majority spin and 1.93 eV for the minority spin, which add in squares. In these sums the two spins have 0.41 and 0.38 states per eV and atom, with root-mean-square velocities of 3.57 and 3.15 × 10⁵ m/s. With one relaxation time, the current's spin polarisation is 17%, in favour of the majority spin.", "The remaining notes are on the crystal's structure and ground state.", "DFT often gives a metal weak moments that the real one lacks, so this one's may not be real."]}, "run_times": {"this_property": ["r²SCAN single point with band energies, 3 runs (6 atoms, 588 k-points, spin-polarised): from 14 s (bands at 60 k-points) to 20 s (bands at 320 k-points) on 16 vCPUs (AMD EPYC), summing to 53 s.", "BoltzTraP2, band interpolation and Boltzmann transport, 2 runs (6 atoms, 13 bands): 5 s (60 irreducible k-points) and 5 s (140 irreducible k-points) on 4 vCPUs (Intel Xeon).", "Together these used 15 vCPU-minutes."]}}